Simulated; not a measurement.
{"material": "RhO₂ on diamond(110)", "family": "contacts to diamond", "design": {"semiconductor": "diamond", "face": "(110)", "contact": "RhO2", "termination": null}, "name": "RhO₂ on diamond(110)", "semiconductor": "diamond", "semiconductor_face": "(110)", "contact": "RhO2", "contact_structure": "relaxed from COD 1538934", "contact_space_group": "P4_2/mnm", "spin": "none, so any magnetic order is left out", "terminating_element": null, "segregated_element": null, "method": "Periodic cells of alternating semiconductor and contact, each with two interfaces and its own orientation of the contact, which takes the strain. The learned potential PET-MAD chose each cell's endings and arrangement. Our DFT code then relaxed all but the semiconductor's middle in r²SCAN (PAW, 480 eV). A barrier joins r²SCAN's Fermi level to the bulk's HSE06 band edges through the electrostatic potential in that middle, with spin–orbit coupling in the valence edge. It and the interface energy are means of the cell's two interfaces. The interface energy is against the bulk semiconductor and the strained contact, whose strain energy is the learned potential's, at the chemical potentials given, which are in the middle of any range that is left free, and against the pure element for any added atoms. That with no reservoir has each cell at the potentials that favour it least, of those that the two crystals allow. A relaxation has settled once its forces are under 0.12 eV/Å and the next step promises under 0.03 eV, or once they are under 0.35 eV/Å and two steps have gained under 0.03 eV.", "check_against_measurements": {"summary": "This method failed its comparison with measurements on such contacts. Against published hole barriers of 38 contacts on bare or terminated diamond, it was 0.62 eV off (root mean square), and 0.31 eV too high on average. The difference between two contacts or terminations was 0.66 eV off, which ties with the 0.67 eV of predicting none. Compounds and interface energies are unchecked. That comparison came before terminated faces were made to keep their order, and a rerun of most of those cases was no better. The calculated gap is 5.30 eV, against a measured 5.47 (as quoted by Baumann and Nemanich, Journal of Applied Physics 83, 2072, 1998). So these values are this method's, and aren't known to be a real contact's.", "properties": {}}, "notes": ["with one cell, the barrier is that of the arrangement found, and another search could give a different one", "every interface is clean and at 0 K; the search lets the outer 3 to 4 Å of each crystal mix, which for a reactive metal can take up most or all of the contact, as that may be only 11 Å thick", "the search is short and can miss the lowest arrangement, and the barriers have no image lowering or band bending", "the k-mesh is shifted to leave out the zone's centre, so states at a band's very edge aren't sampled; a negative barrier means that the Fermi level lies in the band, and its size is rough", "VASP supplied the band edges' small steps from the k-mesh to the true extrema, and the spin–orbit shift"], "electron_barrier_eV": 3.6, "hole_barrier_eV": 1.69, "hse06_band_gap_eV": 5.3, "interface_energy_J_per_m2": 3.01, "interface_energy_with_no_reservoir_J_per_m2": 4.07, "values_are": "means over the cells", "cells_without_a_result": 0, "barrier_standard_error_eV": 0.14, "barrier_standard_error_is": "from the 0.14 eV by which such a contact's cells usually scatter", "chemical_potentials_against_the_elements_eV": {"C": 0.0, "Rh": -1.43, "O": -0.71}, "cells": [{"contact_face": "(100)", "contact_strains_percent": [-0.1, -2.8], "area_angstrom2": 26.9, "formula": "C74O25Rh10", "electron_barrier_eV": 3.6, "hole_barrier_eV": 1.69, "interface_energy_J_per_m2": 3.01, "k_mesh": [6, 4, 1], "largest_force_eV_per_angstrom": 0.201, "relaxation_settled": true, "thickest_mixed_layer_angstrom": 0.3, "contact_atoms": 35, "contact_atoms_over_3.6_angstrom_from_the_semiconductors": 20, "structure_from_the_learned_potential": {"lattice_angstrom": [[2.518, 3.561, 0.0], [-5.035, 3.561, 0.0], [-2.034, 0.576, 28.993]], "species": ["O", "O", "O", "O", "Rh", "Rh", "O", "O", "O", "O", "C", "C", "C", "C", "O", "C", "C", "C", "C", "C", "C", "C", "C", "C", "C", "C", "C", "C", "C", "C", "C", "C", "C", "C", "C", "C", "C", "C", "C", "C", "C", "C", "C", "C", "C", "C", "C", "C", "C", "C", "C", "C", "C", "C", "C", "C", "C", "C", "C", "C", "C", "C", "C", "C", "C", "C", "C", "C", "C", "C", "C", "C", "C", "C", "C", "C", "C", "C", "C", "C", "C", "C", "C", "C", "C", "O", "O", "O", "O", "Rh", "Rh", "O", "O", "O", "O", "Rh", "Rh", "O", "O", "O", "O", "Rh", "Rh", "O", "O", "O", "O", "Rh", "Rh"], "cartesian_positions_angstrom": [[-3.513, 3.913, -11.899], [-1.026, 2.11, -11.803], [1.443, 2.984, -11.519], [-1.002, 4.768, -11.446], [-2.737, 5.066, -10.586], [-0.199, 3.283, -10.505], [-2.165, 3.398, -9.534], [-2.061, 6.416, -9.336], [0.849, 1.734, -9.308], [0.655, 4.55, -9.189], [-2.455, 3.744, -8.234], [-1.158, 0.826, -8.206], [-2.442, 7.052, -8.194], [-3.839, 4.541, -8.162], [-1.324, 4.508, -7.949], [-2.519, 2.674, -7.003], [-1.238, 1.81, -6.994], [1.24, 1.831, -6.911], [-2.515, 6.237, -6.894], [-1.276, 5.362, -6.87], [0.013, 2.631, -6.829], [-2.512, 3.558, -5.689], [-0.006, 3.572, -5.686], [1.252, 4.462, -5.68], [-0.009, 0.014, -5.661], [-3.772, 4.444, -5.656], [-1.26, 4.461, -5.64], [-2.519, 2.666, -4.417], [-1.265, 1.782, -4.416], [-2.522, 6.233, -4.406], [-1.261, 5.338, -4.396], [1.258, 1.783, -4.402], [-0.005, 2.669, -4.4], [-2.518, 3.561, -3.147], [-1.259, 4.451, -3.147], [-2.518, 7.121, -3.147], [-3.777, 4.451, -3.147], [0.0, 3.561, -3.147], [-1.259, 0.89, -3.147], [-1.259, 5.341, -1.888], [-2.518, 2.67, -1.888], [-3.777, 5.341, -1.888], [-2.518, 6.231, -1.888], [-1.259, 1.78, -1.888], [0.0, 2.67, -1.888], [-2.518, 3.561, -0.629], [-1.259, 4.451, -0.629], [-2.518, 7.121, -0.629], [-3.777, 4.451, -0.629], [0.0, 3.561, -0.629], [1.259, 4.451, -0.629], [-1.259, 5.341, 0.629], [-2.518, 2.67, 0.629], [-3.777, 5.341, 0.629], [-2.518, 6.231, 0.629], [-1.259, 1.78, 0.629], [0.0, 2.67, 0.629], [-2.518, 3.561, 1.888], [-1.259, 4.451, 1.888], [-2.518, 7.121, 1.888], [-3.777, 4.451, 1.888], [0.0, 3.561, 1.888], [1.259, 4.451, 1.888], [-1.259, 5.341, 3.147], [-2.518, 2.67, 3.147], [-3.777, 5.341, 3.147], [-2.518, 6.231, 3.147], [-1.259, 1.78, 3.147], [0.0, 2.67, 3.147], [-1.265, 4.405, 4.392], [-2.527, 3.56, 4.401], [-3.776, 4.459, 4.418], [-0.008, 3.548, 4.417], [1.248, 4.454, 4.424], [0.007, 0.038, 4.43], [-1.279, 5.348, 5.524], [-2.468, 6.168, 5.538], [-2.588, 2.638, 5.632], [-1.263, 1.805, 5.708], [-3.722, 5.39, 5.706], [-0.026, 2.7, 5.725], [-2.987, 3.314, 6.897], [-0.078, 3.681, 6.906], [1.097, 4.517, 6.953], [-3.367, 4.629, 6.941], [-2.957, 2.615, 7.965], [-0.722, 0.891, 7.972], [-3.181, 5.24, 8.087], [-0.571, 3.418, 8.084], [0.247, 2.04, 9.334], [-2.25, 3.833, 9.371], [-3.904, 4.142, 10.314], [-1.386, 2.395, 10.345], [1.109, 3.217, 10.6], [-1.409, 5.021, 10.627], [0.283, 4.726, 11.607], [-2.232, 6.509, 11.604], [-0.509, 0.938, 12.519], [-3.03, 2.71, 12.539], [-0.501, 3.616, 12.988], [-3.02, 5.399, 12.983], [0.278, 2.048, 13.893], [-2.24, 3.834, 13.898], [-1.462, 2.259, 14.785], [-3.984, 4.034, 14.798], [1.048, 3.147, 15.287], [-1.446, 4.942, 15.277], [0.281, 4.733, 16.189], [-2.239, 6.488, 16.198]]}, "structure_relaxed_in_r2scan": {"lattice_angstrom": [[2.518, 3.561, 0.0], [-5.035, 3.561, 0.0], [-2.12, 0.61, 29.007]], "species": ["O", "O", "O", "O", "Rh", "Rh", "O", "O", "O", "O", "C", "C", "C", "C", "O", "C", "C", "C", "C", "C", "C", "C", "C", "C", "C", "C", "C", "C", "C", "C", "C", "C", "C", "C", "C", "C", "C", "C", "C", "C", "C", "C", "C", "C", "C", "C", "C", "C", "C", "C", "C", "C", "C", "C", "C", "C", "C", "C", "C", "C", "C", "C", "C", "C", "C", "C", "C", "C", "C", "C", "C", "C", "C", "C", "C", "C", "C", "C", "C", "C", "C", "C", "C", "C", "C", "O", "O", "O", "O", "Rh", "Rh", "O", "O", "O", "O", "Rh", "Rh", "O", "O", "O", "O", "Rh", "Rh", "O", "O", "O", "O", "Rh", "Rh"], "cartesian_positions_angstrom": [[-3.536, 3.904, -11.911], [-1.034, 2.114, -11.841], [1.454, 3.014, -11.545], [-1.026, 4.773, -11.531], [-2.744, 5.078, -10.61], [-0.204, 3.305, -10.559], [-2.169, 3.404, -9.562], [-2.038, 6.36, -9.302], [0.845, 1.737, -9.318], [0.649, 4.548, -9.194], [-2.466, 3.734, -8.257], [-1.164, 0.803, -8.214], [-2.448, 7.034, -8.203], [-3.844, 4.534, -8.184], [-1.32, 4.475, -7.939], [-2.521, 2.665, -7.011], [-1.242, 1.794, -6.995], [1.241, 1.814, -6.916], [-2.519, 6.227, -6.9], [-1.278, 5.35, -6.879], [0.002, 2.623, -6.823], [-2.52, 3.56, -5.694], [-0.006, 3.569, -5.68], [1.254, 4.453, -5.673], [-0.008, 0.005, -5.665], [-3.782, 4.441, -5.666], [-1.26, 4.453, -5.638], [-2.518, 2.668, -4.418], [-1.259, 1.784, -4.416], [-2.524, 6.232, -4.401], [-1.261, 5.341, -4.397], [1.257, 1.775, -4.408], [0.002, 2.669, -4.396], [-2.518, 3.561, -3.147], [-1.259, 4.451, -3.147], [-2.518, 7.121, -3.147], [-3.777, 4.451, -3.147], [0.0, 3.561, -3.147], [-1.259, 0.89, -3.147], [-1.259, 5.341, -1.888], [-2.518, 2.67, -1.888], [-3.777, 5.341, -1.888], [-2.518, 6.231, -1.888], [-1.259, 1.78, -1.888], [0.0, 2.67, -1.888], [-2.518, 3.561, -0.629], [-1.259, 4.451, -0.629], [-2.518, 7.121, -0.629], [-3.777, 4.451, -0.629], [0.0, 3.561, -0.629], [1.259, 4.451, -0.629], [-1.259, 5.341, 0.629], [-2.518, 2.67, 0.629], [-3.777, 5.341, 0.629], [-2.518, 6.231, 0.629], [-1.259, 1.78, 0.629], [0.0, 2.67, 0.629], [-2.518, 3.561, 1.888], [-1.259, 4.451, 1.888], [-2.518, 7.121, 1.888], [-3.777, 4.451, 1.888], [0.0, 3.561, 1.888], [1.259, 4.451, 1.888], [-1.259, 5.341, 3.147], [-2.518, 2.67, 3.147], [-3.777, 5.341, 3.147], [-2.518, 6.231, 3.147], [-1.259, 1.78, 3.147], [0.0, 2.67, 3.147], [-1.251, 4.406, 4.373], [-2.526, 3.562, 4.401], [-3.772, 4.472, 4.415], [0.007, 3.552, 4.396], [1.268, 4.45, 4.432], [0.029, 0.011, 4.433], [-1.214, 5.25, 5.568], [-2.429, 6.17, 5.598], [-2.587, 2.644, 5.624], [-1.262, 1.843, 5.707], [-3.739, 5.422, 5.716], [-0.036, 2.741, 5.708], [-3.098, 3.295, 6.894], [-0.248, 3.841, 6.827], [1.019, 4.593, 6.953], [-3.482, 4.642, 6.937], [-3.095, 2.623, 7.981], [-0.869, 0.916, 7.996], [-3.331, 5.243, 8.076], [-0.746, 3.489, 8.003], [0.133, 2.128, 9.344], [-2.374, 3.892, 9.373], [-4.019, 4.229, 10.357], [-1.478, 2.488, 10.386], [1.025, 3.329, 10.569], [-1.506, 5.103, 10.61], [0.172, 4.794, 11.602], [-2.341, 6.574, 11.608], [-0.632, 0.983, 12.537], [-3.148, 2.76, 12.556], [-0.617, 3.653, 12.956], [-3.132, 5.435, 12.961], [0.18, 2.107, 13.882], [-2.334, 3.894, 13.887], [-1.534, 2.348, 14.808], [-4.057, 4.128, 14.813], [0.982, 3.227, 15.237], [-1.524, 5.021, 15.244], [0.19, 4.778, 16.165], [-2.325, 6.549, 16.176]]}}], "notes_on_the_results": {"notes": ["the search could add or remove atoms at the chemical potentials given, as if from a reservoir, and the interface energy includes what that gained; had the two crystals been their only source, with pure elements left over, the same cells would give 4.07 J/m², or less if those elements reacted in turn"]}, "run_times": ["structure search with the learned potential PET-MAD (109 atoms): 937 s on 16 vCPUs (AMD EPYC).", "r²SCAN relaxation in our DFT code (109 atoms): 131 s on 16 vCPUs (Intel Xeon).", "r²SCAN single point in our DFT code (109 atoms): 85 s on 16 vCPUs (AMD EPYC)."]}